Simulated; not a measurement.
{"formula": "LaIrSi3", "space_group": "I4mm", "property": "plasma frequency and Fermi velocity", "method": {"name": "r²SCAN", "program": "The DFT code and BoltzTraP2 26.3.1", "known_error": "In our tests on 28 metals, its plasma frequencies missed the measured ones by 13% in the median and were mostly too high, most of all in the magnets Fe and FeSn, at 1.7 and 2.6 times the measured."}, "notes": ["BoltzTraP2 interpolated the bands from 210 irreducible k-points. The sums over the Fermi surface are at 300 K, without spin–orbit coupling. The plasma frequency is Drude's, unscreened. All electrons are taken to have one mean free path λ, which isn't calculated. Correlations that make electrons heavier are left out."], "values": {"plasma_frequency_eV": 4.02, "rms_fermi_velocity_1e5_m_per_s": 6.03, "resistivity_times_mean_free_path_1e-16_ohm_m2": 19.2, "lowest_plasma_frequency_eV": 4.0, "highest_plasma_frequency_eV": 4.08, "resistivity_times_mean_free_path_along_best_axis_1e-16_ohm_m2": 17.8, "resistivity_times_mean_free_path_along_worst_axis_1e-16_ohm_m2": 20.0}, "structure": {"cell": {"a": 4.288, "c": 9.866}, "sites": [["La", "2a", 0, 0, 0], ["Ir", "2a", 0, 0, 0.3443], ["Si", "2a", 0, 0, 0.586], ["Si", "4b", 0, 0.5, 0.2367]], "relaxed_in": "r²SCAN", "starting_structure": "a measured one from the Crystallography Open Database"}, "ground_state": {"method": "r²SCAN", "program": "dft", "energy_above_hull_meV_per_atom": 0, "magnetic_order": "none"}, "notes_on_the_results": {"notes": ["The plasma frequency is 4.00 eV in the ab plane and 4.08 along c, with a root mean square of 4.02.", "The resistivity times λ is 20.0 × 10⁻¹⁶ Ω m² in the ab plane and 17.8 along c, with a harmonic mean of 19.2."]}, "run_times": {"this_property": ["r²SCAN single point with band energies, 3 runs (5 atoms, 512 k-points): from 11 s (bands at 89 k-points) to 22 s (bands at 320 k-points) on 4 vCPUs (Intel Xeon), summing to 49 s.", "BoltzTraP2, band interpolation and Boltzmann transport, 2 runs (5 atoms, 3 bands): 5 s (89 irreducible k-points) and 5 s (210 irreducible k-points) on 4 vCPUs (AMD EPYC).", "Together these used 3.9 vCPU-minutes."]}}